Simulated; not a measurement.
{"formula": "MnTi3V2(PO4)6", "space_group": "R3", "property": "infrared spectrum", "method": {"name": "r²SCAN+U (U = 1.7 eV on Mn, 1.4 eV on Ti and 1 eV on V), from the harmonic vibrations at Γ and the Born charges, with those charges from Berry phases, and with the electronic permittivity in HSE06", "program": "dft", "known_error": "In our tests of r²SCAN on 200 measured infrared and Raman lines of 41 crystals, half of the frequencies were within 1.6% and nine in ten within 7%, soft ones worst, but no intensity was compared with a measurement; none of those tests was on a magnet."}, "notes": ["In our tests HSE06's electronic permittivity was 5% below the measured one in MnO, and 7 to 25% below PBEsol+U's in four oxides.", "By symmetry, the optical modes are 35A + 35E, seen in both Raman and infrared spectra.", "Only a few kinds of bond are examined in naming a mode's motion, so it may also stretch others.", "The lines are at their harmonic, transverse frequencies. Stability away from Γ wasn't calculated. Intensities are areas, averaged over directions and for a mole of the formula as it's written. A relative one has the largest as 100. Brackets give the direction of the field that is absorbed. Only the main shares of the kinetic energy are given.", "The remaining notes are on the crystal's structure and ground state.", "In our tests on oxides, the gap in r²SCAN with a U missed measured ones by 0.5 eV on average, and was about as often too wide as too narrow.", "r²SCAN+U can choose the wrong magnetic order, or give one to a crystal that really has none."], "caution": "Some of these results are doubtful; see the notes after them.", "structure": {"cell": {"a": 8.615, "c": 20.66}, "sites": [["Mn", "3a", 0, 0, -0.0012], ["Ti", "3a", 0, 0, 0.2091], ["Ti", "3a", 0, 0, 0.5015], ["Ti", "3a", 0, 0, 0.7125], ["V", "3a", 0, 0, 0.357], ["V", "3a", 0, 0, 0.8561], ["P", "9b", 0.0355, 0.3679, 0.7703], ["P", "9b", 0.0438, 0.6725, 0.2717], ["O", "9b", 0.0028, 0.1892, 0.163], ["O", "9b", -0.001, 0.8083, 0.6666], ["O", "9b", 0.0206, 0.1819, 0.78], ["O", "9b", 0.0181, 0.8375, 0.279], ["O", "9b", 0.1185, 0.4544, 0.7079], ["O", "9b", 0.1624, 0.6963, 0.5918], ["O", "9b", 0.1687, 0.7034, 0.2143], ["O", "9b", 0.1608, 0.4928, 0.1032]], "relaxed_in": "r²SCAN+U (U = 1.7 eV on Mn, 1.4 eV on Ti and 1 eV on V)", "starting_structure": "a calculated one from the Materials Project"}, "values": {"infrared_active_lines": 70, "strongest_line_cm-1": 911, "its_intensity_km_per_mol": 6851, "total_intensity_km_per_mol": 46141, "highest_polar_longitudinal_frequency_cm-1": 1287, "lines": [{"frequency_cm-1": 97, "symmetry": "E (⊥ c)", "relative_intensity": 0, "raman_active": true, "kinetic_energy": "O 80%"}, {"frequency_cm-1": 101, "symmetry": "E (⊥ c)", "relative_intensity": 0, "raman_active": true, "kinetic_energy": "O 83%", "motion": "turns PO₄ groups"}, {"frequency_cm-1": 106, "symmetry": "A (∥ c)", "relative_intensity": 0, "raman_active": true, "kinetic_energy": "O 89%", "motion": "turns PO₄ groups"}, {"frequency_cm-1": 122, "symmetry": "A (∥ c)", "relative_intensity": 0, "raman_active": true, "kinetic_energy": "O 63%, Mn 17%", "motion": "turns PO₄ groups"}, {"frequency_cm-1": 141, "symmetry": "A (∥ c)", "relative_intensity": 0, "raman_active": true, "kinetic_energy": "O 83%", "motion": "turns PO₄ groups"}, {"frequency_cm-1": 142, "symmetry": "E (⊥ c)", "relative_intensity": 0, "raman_active": true, "kinetic_energy": "O 42%, Mn 25%, P 17%"}, {"frequency_cm-1": 159, "symmetry": "E (⊥ c)", "relative_intensity": 2, "raman_active": true, "kinetic_energy": "O 47%, V 17%, Ti 15%"}, {"frequency_cm-1": 166, "symmetry": "A (∥ c)", "relative_intensity": 0, "raman_active": true, "kinetic_energy": "O 67%, P 20%", "motion": "shifts PO₄ groups"}, {"frequency_cm-1": 168, "symmetry": "A (∥ c)", "relative_intensity": 0, "raman_active": true, "kinetic_energy": "O 71%"}, {"frequency_cm-1": 176, "symmetry": "E (⊥ c)", "relative_intensity": 0, "raman_active": true, "kinetic_energy": "V 41%, O 35%, Ti 16%"}, {"frequency_cm-1": 183, "symmetry": "A (∥ c)", "relative_intensity": 1, "raman_active": true, "kinetic_energy": "O 59%, P 20%", "motion": "shifts PO₄ groups"}, {"frequency_cm-1": 198, "symmetry": "E (⊥ c)", "relative_intensity": 0, "raman_active": true, "kinetic_energy": "O 35%, V 32%"}, {"frequency_cm-1": 202, "symmetry": "E (⊥ c)", "relative_intensity": 0, "raman_active": true, "kinetic_energy": "O 51%, Ti 22%, V 17%"}, {"frequency_cm-1": 211, "symmetry": "E (⊥ c)", "relative_intensity": 0, "raman_active": true, "kinetic_energy": "O 68%, V 16%"}, {"frequency_cm-1": 216, "symmetry": "A (∥ c)", "relative_intensity": 0, "raman_active": true, "kinetic_energy": "O 55%, V 21%"}, {"frequency_cm-1": 226, "symmetry": "A (∥ c)", "relative_intensity": 5, "raman_active": true, "kinetic_energy": "O 51%, V 18%"}, {"frequency_cm-1": 228, "symmetry": "E (⊥ c)", "relative_intensity": 3, "raman_active": true, "kinetic_energy": "O 66%, P 16%"}, {"frequency_cm-1": 245, "symmetry": "A (∥ c)", "relative_intensity": 0, "raman_active": true, "kinetic_energy": "O 71%, V 15%"}, {"frequency_cm-1": 251, "symmetry": "E (⊥ c)", "relative_intensity": 1, "raman_active": true, "kinetic_energy": "O 59%, V 23%"}, {"frequency_cm-1": 257, "symmetry": "A (∥ c)", "relative_intensity": 0, "raman_active": true, "kinetic_energy": "O 64%, P 21%", "motion": "shifts PO₄ groups"}, {"frequency_cm-1": 261, "symmetry": "A (∥ c)", "relative_intensity": 0, "raman_active": true, "kinetic_energy": "O 55%, V 21%"}, {"frequency_cm-1": 267, "symmetry": "E (⊥ c)", "relative_intensity": 4, "raman_active": true, "kinetic_energy": "O 75%", "motion": "turns PO₄ groups"}, {"frequency_cm-1": 281, "symmetry": "E (⊥ c)", "relative_intensity": 9, "raman_active": true, "kinetic_energy": "O 77%"}, {"frequency_cm-1": 284, "symmetry": "E (⊥ c)", "relative_intensity": 6, "raman_active": true, "kinetic_energy": "O 83%", "motion": "turns PO₄ groups"}, {"frequency_cm-1": 291, "symmetry": "A (∥ c)", "relative_intensity": 10, "raman_active": true, "kinetic_energy": "O 51%, Ti 33%"}, {"frequency_cm-1": 292, "symmetry": "A (∥ c)", "relative_intensity": 4, "raman_active": true, "kinetic_energy": "O 45%, V 33%"}, {"frequency_cm-1": 307, "symmetry": "A (∥ c)", "relative_intensity": 0, "raman_active": true, "kinetic_energy": "O 54%, Ti 38%"}, {"frequency_cm-1": 318, "symmetry": "E (⊥ c)", "relative_intensity": 29, "raman_active": true, "kinetic_energy": "O 59%, Mn 19%"}, {"frequency_cm-1": 333, "symmetry": "E (⊥ c)", "relative_intensity": 15, "raman_active": true, "kinetic_energy": "O 67%, Ti 23%"}, {"frequency_cm-1": 335, "symmetry": "A (∥ c)", "relative_intensity": 28, "raman_active": true, "kinetic_energy": "O 53%, Ti 24%"}, {"frequency_cm-1": 365, "symmetry": "E (⊥ c)", "relative_intensity": 5, "raman_active": true, "kinetic_energy": "O 75%, Ti 20%"}, {"frequency_cm-1": 370, "symmetry": "E (⊥ c)", "relative_intensity": 56, "raman_active": true, "kinetic_energy": "O 61%, Ti 36%"}, {"frequency_cm-1": 372, "symmetry": "A (∥ c)", "relative_intensity": 0, "raman_active": true, "kinetic_energy": "O 80%, P 18%"}, {"frequency_cm-1": 381, "symmetry": "E (⊥ c)", "relative_intensity": 11, "raman_active": true, "kinetic_energy": "O 90%", "motion": "bends PO₄ groups"}, {"frequency_cm-1": 388, "symmetry": "A (∥ c)", "relative_intensity": 26, "raman_active": true, "kinetic_energy": "Ti 49%, O 36%"}, {"frequency_cm-1": 429, "symmetry": "A (∥ c)", "relative_intensity": 0, "raman_active": true, "kinetic_energy": "O 93%", "motion": "bends PO₄ groups"}, {"frequency_cm-1": 434, "symmetry": "E (⊥ c)", "relative_intensity": 2, "raman_active": true, "kinetic_energy": "O 95%", "motion": "bends PO₄ groups"}, {"frequency_cm-1": 444, "symmetry": "A (∥ c)", "relative_intensity": 0, "raman_active": true, "kinetic_energy": "O 93%", "motion": "bends PO₄ groups"}, {"frequency_cm-1": 445, "symmetry": "E (⊥ c)", "relative_intensity": 3, "raman_active": true, "kinetic_energy": "O 81%, Ti 16%", "motion": "bends PO₄ groups"}, {"frequency_cm-1": 449, "symmetry": "A (∥ c)", "relative_intensity": 0, "raman_active": true, "kinetic_energy": "O 94%", "motion": "bends PO₄ groups"}, {"frequency_cm-1": 465, "symmetry": "E (⊥ c)", "relative_intensity": 1, "raman_active": true, "kinetic_energy": "O 95%", "motion": "bends PO₄ groups"}, {"frequency_cm-1": 477, "symmetry": "A (∥ c)", "relative_intensity": 0, "raman_active": true, "kinetic_energy": "O 87%", "motion": "bends PO₄ groups"}, {"frequency_cm-1": 532, "symmetry": "E (⊥ c)", "relative_intensity": 0, "raman_active": true, "kinetic_energy": "O 60%, P 38%", "motion": "bends PO₄ groups"}, {"frequency_cm-1": 541, "symmetry": "E (⊥ c)", "relative_intensity": 1, "raman_active": true, "kinetic_energy": "O 63%, P 33%", "motion": "bends PO₄ groups"}, {"frequency_cm-1": 544, "symmetry": "A (∥ c)", "relative_intensity": 2, "raman_active": true, "kinetic_energy": "O 65%, P 32%", "motion": "bends PO₄ groups"}, {"frequency_cm-1": 553, "symmetry": "A (∥ c)", "relative_intensity": 0, "raman_active": true, "kinetic_energy": "O 62%, P 35%", "motion": "bends PO₄ groups"}, {"frequency_cm-1": 554, "symmetry": "E (⊥ c)", "relative_intensity": 0, "raman_active": true, "kinetic_energy": "O 63%, P 33%", "motion": "bends PO₄ groups"}, {"frequency_cm-1": 559, "symmetry": "A (∥ c)", "relative_intensity": 2, "raman_active": true, "kinetic_energy": "O 55%, P 38%", "motion": "bends PO₄ groups"}, {"frequency_cm-1": 569, "symmetry": "E (⊥ c)", "relative_intensity": 1, "raman_active": true, "kinetic_energy": "O 57%, P 30%", "motion": "bends PO₄ groups"}, {"frequency_cm-1": 578, "symmetry": "A (∥ c)", "relative_intensity": 0, "raman_active": true, "kinetic_energy": "O 55%, P 29%", "motion": "bends PO₄ groups"}, {"frequency_cm-1": 634, "symmetry": "A (∥ c)", "relative_intensity": 12, "raman_active": true, "kinetic_energy": "O 56%, P 41%", "motion": "bends PO₄ groups"}, {"frequency_cm-1": 654, "symmetry": "E (⊥ c)", "relative_intensity": 0, "raman_active": true, "kinetic_energy": "O 62%, P 29%", "motion": "bends PO₄ groups"}, {"frequency_cm-1": 668, "symmetry": "E (⊥ c)", "relative_intensity": 0, "raman_active": true, "kinetic_energy": "O 61%, P 28%", "motion": "bends PO₄ groups"}, {"frequency_cm-1": 687, "symmetry": "A (∥ c)", "relative_intensity": 0, "raman_active": true, "kinetic_energy": "O 66%, P 23%", "motion": "bends PO₄ groups"}, {"frequency_cm-1": 911, "symmetry": "E (⊥ c)", "relative_intensity": 100, "raman_active": true, "kinetic_energy": "O 63%, P 36%", "motion": "stretches P–O antisymmetrically"}, {"frequency_cm-1": 935, "symmetry": "E (⊥ c)", "relative_intensity": 81, "raman_active": true, "kinetic_energy": "O 63%, P 37%", "motion": "stretches P–O antisymmetrically"}, {"frequency_cm-1": 940, "symmetry": "E (⊥ c)", "relative_intensity": 24, "raman_active": true, "kinetic_energy": "O 62%, P 37%", "motion": "stretches P–O antisymmetrically"}, {"frequency_cm-1": 954, "symmetry": "A (∥ c)", "relative_intensity": 52, "raman_active": true, "kinetic_energy": "O 66%, P 33%", "motion": "stretches P–O antisymmetrically"}, {"frequency_cm-1": 963, "symmetry": "E (⊥ c)", "relative_intensity": 10, "raman_active": true, "kinetic_energy": "O 70%, P 30%", "motion": "stretches P–O antisymmetrically"}, {"frequency_cm-1": 989, "symmetry": "A (∥ c)", "relative_intensity": 1, "raman_active": true, "kinetic_energy": "O 64%, P 35%", "motion": "stretches P–O antisymmetrically"}, {"frequency_cm-1": 996, "symmetry": "E (⊥ c)", "relative_intensity": 3, "raman_active": true, "kinetic_energy": "O 92%", "motion": "stretches P–O"}, {"frequency_cm-1": 1016, "symmetry": "A (∥ c)", "relative_intensity": 1, "raman_active": true, "kinetic_energy": "O 93%", "motion": "stretches P–O"}, {"frequency_cm-1": 1048, "symmetry": "E (⊥ c)", "relative_intensity": 32, "raman_active": true, "kinetic_energy": "O 90%", "motion": "stretches P–O"}, {"frequency_cm-1": 1049, "symmetry": "A (∥ c)", "relative_intensity": 5, "raman_active": true, "kinetic_energy": "O 96%", "motion": "stretches P–O"}, {"frequency_cm-1": 1091, "symmetry": "E (⊥ c)", "relative_intensity": 38, "raman_active": true, "kinetic_energy": "O 62%, P 37%", "motion": "stretches P–O antisymmetrically"}, {"frequency_cm-1": 1108, "symmetry": "A (∥ c)", "relative_intensity": 9, "raman_active": true, "kinetic_energy": "O 63%, P 37%", "motion": "stretches P–O antisymmetrically"}, {"frequency_cm-1": 1137, "symmetry": "A (∥ c)", "relative_intensity": 23, "raman_active": true, "kinetic_energy": "O 70%, P 29%", "motion": "stretches P–O antisymmetrically"}, {"frequency_cm-1": 1157, "symmetry": "A (∥ c)", "relative_intensity": 18, "raman_active": true, "kinetic_energy": "O 68%, P 32%", "motion": "stretches P–O antisymmetrically"}, {"frequency_cm-1": 1211, "symmetry": "E (⊥ c)", "relative_intensity": 12, "raman_active": true, "kinetic_energy": "O 64%, P 36%", "motion": "stretches P–O antisymmetrically"}, {"frequency_cm-1": 1252, "symmetry": "A (∥ c)", "relative_intensity": 18, "raman_active": true, "kinetic_energy": "O 63%, P 37%", "motion": "stretches P–O antisymmetrically"}]}, "ground_state": {"method": "r²SCAN+U", "program": "dft", "energy_above_hull_meV_per_atom": 28, "magnetic_order": "ferrimagnetic", "kind_of_order_is_decided_in_this_method": false}, "notes_on_the_results": {"notes": ["The second strongest line, at 935 cm⁻¹, is 81% as strong as the strongest, so a small error could make them change places.", "The Born charges, as means over directions and each element's atoms, are 2.69 for Mn, 5.67 for Ti, 2.00 for V, 4.48 for P and −2.11 for O. A line's dipole needn't follow from the mean Born charges, since their principal values run from 3.10 to 5.46 for P and from −4.97 to −0.95 for O.", "The remaining notes are on the crystal's structure and ground state.", "The magnetic order is undecided, since the lowest states are too close to rank with confidence.", "The gap depends on the order: in r²SCAN+U and on the same k-points, another state, with opposed spins and no net moment, has a gap that is 0.05 eV wider."]}, "run_times": {"this_property": ["r²SCAN+U finite-difference Γ-point phonons with their ground state (36 atoms, 4×4×4 k-mesh, spin-polarised): 80 min on 16 vCPUs (Intel Xeon).", "r²SCAN+U single point with Berry-phase polarisation, 73 runs (36 atoms, 5×5×5 k-mesh, spin-polarised): 48 s to 5.3 min each on 16 vCPUs, summing to 3.3 h.", "HSE06 single point (36 atoms, 3×3×3 k-mesh, spin-polarised): 1.8 min on 16 vCPUs (Intel Xeon).", "HSE06 DFPT permittivity and Born charges with their ground state (36 atoms, 3×3×3 k-mesh, further k-points of its own for the field's response, spin-polarised): 15 min on 32 vCPUs (Intel Xeon).", "Together these used 83 vCPU-hours."]}}